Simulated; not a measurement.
{"formula": "BaFe2(PO4)2", "space_group": "P1", "property": "a calculation that gave no result", "of": {"calculation": "a core-hole calculation", "settings": {"element": "Fe", "functional": "r2scan+u"}}, "method": {"name": "a core-hole calculation in r²SCAN+U, for the crystal as relaxed in r²SCAN+U (U = 2.5 eV on Fe)", "program": "dft"}, "notes": ["The remaining notes are on the crystal's structure and ground state.", "In our tests on oxides, the gap in r²SCAN with a U missed measured ones by 0.5 eV on average, and was about as often too wide as too narrow.", "r²SCAN+U can choose the wrong magnetic order, or give one to a crystal that really has none.", "With a U, an order of the d orbitals can distort a crystal far more than it really does."], "structure": {"cell": {"a": 4.882, "b": 4.887, "c": 8.27, "alpha": 73.25, "beta": 73.7, "gamma": 60.16}, "sites": [["Ba", "1a", 0, 0, 0], ["Fe", "1a", 0.1728, 0.1665, 0.4898], ["Fe", "1a", 0.8265, 0.8405, 0.5106], ["P", "1a", 0.4232, 0.4301, 0.7279], ["P", "1a", 0.5822, 0.5792, 0.2728], ["O", "1a", 0.1552, 0.4438, 0.6528], ["O", "1a", 0.2579, 0.853, 0.3394], ["O", "1a", 0.3497, 0.3614, 0.9215], ["O", "1a", 0.4347, 0.7567, 0.6679], ["O", "1a", 0.5769, 0.2495, 0.3419], ["O", "1a", 0.6369, 0.6411, 0.0791], ["O", "1a", 0.7536, 0.1609, 0.665], ["O", "1a", 0.8579, 0.5733, 0.3352]], "relaxed_in": "r²SCAN+U (U = 2.5 eV on Fe)", "starting_structure": "a calculated one from the Materials Project"}, "ground_state": {"method": "r²SCAN+U", "program": "dft", "energy_above_hull_meV_per_atom": 0, "magnetic_order": "antiferromagnetic"}, "notes_on_the_results": {"notes": ["The DFT code gave no binding energy, since with the hole the supercell's moments or occupations changed by more than it allows for a hole.", "The remaining notes are on the crystal's structure and ground state.", "The crystal's relaxation began in space group R-3 with 13 atoms in the primitive cell, and didn't keep that symmetry."]}, "run_times": {"this_calculation": ["r²SCAN+U single point (26 atoms, 16 k-points, spin-polarised): 32 s on 4 vCPUs (AMD EPYC).", "PBEsol+U DFPT permittivity and Born charges with their ground state (26 atoms, 36 k-points, 96-point k-mesh for the field's response in a reduced basis, spin-polarised): 5.3 min on 16 vCPUs (AMD EPYC).", "pydefect, image-charge correction: 2 s on 4 vCPUs (AMD EPYC).", "r²SCAN+U ΔSCF core-level binding energy from a ground state and a core-hole run, with its final state rejected (52 atoms, 8 k-points, spin-polarised): 4.3 min on 16 vCPUs (AMD EPYC).", "Together these used 2.6 vCPU-hours."]}}